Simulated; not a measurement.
{"formula": "MnFePd4", "space_group": "Cmmm", "property": "magnetic moments under pressure", "method": {"name": "r²SCAN, from cells of slightly less and more volume with the shape and atoms relaxed, at 0 K", "program": "dft", "known_error": "In our tests of r²SCAN on three strongly magnetic metals, the net moment's fall with pressure was within 12% of the measured one in two of them, but three times too small in YFe₂, and in 29 crystals whose d ln m/d ln V was 1 or more, another meta-GGA found no magnetic order in half, and typically differed by a factor of two in the rest."}, "notes": ["The remaining notes are on the crystal's structure and ground state.", "r²SCAN puts the magnetic metals Cr, Fe and Co too low in energy beside many of their compounds, so one that has been made can seem unstable, most of all where that element is among its competing phases.", "r²SCAN can give a metal moments that are too large, or that the real one lacks, and can choose the wrong order."], "caution": "The crystal's structure or ground state is in some doubt; see the notes after the results.", "values": {"log_moment_slope_with_log_volume": 0.4, "hydrostatic_bulk_modulus_GPa": 162}, "structure": {"cell": {"a": 4.01, "b": 10.857, "c": 3.998}, "sites": [["Mn", "2a", 0, 0, 0], ["Fe", "2c", 0.5, 0, 0.5], ["Pd", "4i", 0, 0.343, 0], ["Pd", "4j", 0, 0.1575, 0.5]], "relaxed_in": "r²SCAN", "starting_structure": "a calculated one from the Alexandria database"}, "ground_state": {"method": "r²SCAN", "program": "dft", "energy_above_hull_meV_per_atom": 39, "magnetic_order": "antiferromagnetic", "kind_of_order_is_decided_in_this_method": false}, "notes_on_the_results": {"notes": ["With 2% less and more volume (steps of 0.02 in ln V), and the shape and atoms relaxed, in the same magnetic order, the pressure changes by +3.41 and −3.07 GPa, which is a bulk modulus of 162 GPa. Each 1% of volume changes a by 0.38%, b by 0.26% and c by 0.36%.", "The integral of the spin density's size, which is 1.37 μB per atom, changes by −0.83% when squeezed and by +0.79% when stretched, so d ln m/d ln V is 0.40.", "The remaining notes are on the crystal's structure and ground state.", "The crystal's relaxation moved far from the starting structure.", "The magnetic order is undecided, since the lowest states are too close to rank with confidence."]}, "run_times": {"this_property": ["r²SCAN relaxation in a fixed cell, 6 runs (12 atoms, 486 k-points, spin-polarised): from 10 s to 32 s (both of those: 3 steps) on 16 vCPUs, summing to 2.2 min."]}}